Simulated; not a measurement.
{"formula": "Ca4Mg2Zn3", "space_group": "C2/m", "property": "orbital make-up of the electronic states", "method": {"name": "r²SCAN, with Löwdin's projections of the states", "program": "our DFT code", "known_error": "In our tests on 61 crystals, our DFT code and VASP agreed within 0.05 eV on a centre and 1 point on a share nine times in ten, but another choice of orbitals often changes a share by 10 to 60% of itself, and typically moves a centre by 0.1 eV, or by 0.3 for an early metal's d and 0.7 for a metal's p."}, "notes": ["Our DFT code projects the states on free atoms' orbitals, made orthogonal by Löwdin's method, and our own script averages over energy, so counts and shares are approximate.", "A shell's centre is the mean energy of the middle 80% of its filled states, over all its element's atoms, and its marks are the means around their 10% and 90% points. Its count includes its share of the bonds, so a formally empty shell has one too.", "In our tests against measurement (in arXiv:1505.05245 and arXiv:2007.11150), r²SCAN put the d states of Zn and Cd 1.6 to 3.2 eV too high.", "Energies are from the Fermi level, and states are counted down to −17 eV. A shell may have gaps between its marks, so its centre is a mean and needn't be a level. Weight in a distant band can pull a mark far out, and the centre too.", "Densities of states are of both spins, and are converged to about 5%, except beside narrow peaks and in dips. Those at the Fermi level are averaged over about 0.1 eV, so beside a steep edge they take in its tail.", "The empty d shell of Ca is projected on for the shares, and not for the counts.", "The d shell of Ca is wide enough to take in part of the neighbours' states, so its weight at the Fermi level can be too high."], "caution": "Some of these results are doubtful; see the notes after them.", "structure": {"cell": {"a": 17.685, "b": 3.67, "c": 7.826, "beta": 106.06}, "sites": [["Ca", "4i", 0.2561, 0, 0.2637], ["Ca", "4i", 0.4361, 0, 0.6452], ["Mg", "4i", 0.389, 0, 0.0342], ["Zn", "2a", 0, 0, 0], ["Zn", "4i", 0.0884, 0, 0.6861]], "relaxed_in": "r²SCAN", "starting_structure": "a calculated one from the Alexandria database"}, "values": {"filled_shells": {"Zn 3d": {"electrons_per_atom": 10.0, "centre_eV": -7.29, "lower_mark_eV": -7.5, "upper_mark_eV": -7.2}}, "states_at_the_fermi_level_per_eV_per_atom": 0.7, "mean_states_per_eV_per_atom_in_ranges_from_the_fermi_level": {"−1.5 to 0 eV": 0.55, "−0.3 to 0 eV": 0.59, "0 to 0.3 eV": 0.77, "0 to 1.5 eV": 0.62}, "shares_at_the_fermi_level_percent": {"Ca 3d": 53, "the rest": 47}, "states_at_the_fermi_level_per_eV_per_atom_of_its_element": {"Ca 3d": 0.83, "Zn 3d": 0.006}}, "ground_state": {"method": "r²SCAN", "program": "our DFT code", "energy_above_hull_meV_per_atom": 102, "magnetic_order": "none"}, "notes_on_the_results": {"notes": ["Within 1.5 eV of the Fermi level the density of states, per eV and atom and averaged over about 0.1 eV, is highest (0.78) at +0.15 eV. Within 1.5 eV of the Fermi level it is lowest (0.34) at the lower end of that range.", "The rest of the states lies in shells that aren't named, such as most elements' outer s, or in no orbital, as between the atoms. At the Fermi level it is so large that the named shells are a poor description. Most metals' empty p shells aren't projected on, so their neighbours' counts and shares take in part of that weight."]}, "run_times": {"this_property": ["Our DFT code, r²SCAN single point with density of states, 2 runs (9 atoms, 500 k-points, 2,916-point k-mesh for the density of states): 51 to 56 s each on 16 vCPUs (AMD EPYC).", "Of these, the runs added for the analysis of the shells (methods run: r²SCAN) used 14 vCPU-minutes.", "Of these, the runs added for the analysis of the Fermi level (methods run: r²SCAN) used 15 vCPU-minutes.", "A calculation may also rest on runs that weren't added for it."]}}